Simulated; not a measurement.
{"formula": "CoTa2F12", "space_group": "P-1", "property": "lattice thermal conductivity", "of": {"temperature_K": 600}, "method": {"name": "the phonons' Boltzmann equation with three-phonon, four-phonon and isotope scattering but none by spins, and wave-like tunnelling between branches, on forces from r²SCAN+U+rVV10", "program": "The DFT code, phono3py 4.13 and FourPhonon 1.3, with our own scripts for the force constants", "known_error": "In our tests near 300 K, some in PBEsol, crystals that were too anharmonic for this method or had imaginary modes came out at 0.3 to 4 times the measured value."}, "notes": ["The crystal is taken as perfectly ordered, and any mixing of its elements on one kind of site, as in a solid solution, would usually lower the conductivity, and greatly if their masses differ widely.", "The forces are those of the ferromagnetic state that was calculated, at 0 K. Heat that the spins carry is left out, and so is their scattering of phonons. That scattering would lower the lattice's part, above all where the spins are disordered. In our test at 300 K, MnF₂, MnO and MnTe, and NiO and Fe₂O₃ with a U, came out at 0.7 to 1.4 times their measured conductivities, but Cr₂O₃ at 3.4 times.", "An element's sites are numbered in the order in which the structure lists them.", "Wavevectors q are in the reciprocal axes of the conventional cell.", "The values leave out spin–orbit coupling.", "The remaining notes are on the crystal's structure and ground state.", "In our tests on five chlorides and bromides, the gap in r²SCAN with a U was up to 1.5 eV too narrow. We have tested no fluoride, whose gap may be several eV too narrow.", "r²SCAN+U+rVV10 can choose the wrong magnetic order, or give one to a crystal that really has none."], "caution": "Some of these results are doubtful; see the notes after them.", "values": {"conductivity_W_per_m_K": null}, "structure": {"cell": {"a": 4.928, "b": 5.356, "c": 8.701, "alpha": 74.64, "beta": 90.34, "gamma": 63.88}, "sites": [["Co", "1a", 0, 0, 0], ["Ta", "2i", 0.2627, 0.5161, 0.7289], ["F", "2i", 0.0299, 0.263, 0.4502], ["F", "2i", 0.0078, 0.7377, 0.8673], ["F", "2i", 0.0664, 0.2644, 0.8028], ["F", "2i", 0.4536, 0.7413, 0.0673], ["F", "2i", 0.4541, 0.7503, 0.7096], ["F", "2i", 0.463, 0.7359, 0.3708]], "relaxed_in": "r²SCAN+U+rVV10 (U = 2.3 eV on Co)", "starting_structure": "a guess, made by putting other elements into another crystal's structure, and relaxing or resizing it with learned potentials"}, "ground_state": {"method": "r²SCAN+U+rVV10", "program": "dft", "energy_above_hull_meV_per_atom": 0, "magnetic_order": "ferromagnetic", "kind_of_order_is_decided_in_this_method": false}, "notes_on_the_results": {"notes": ["Those differ slightly, which adds to the error of any difference between the runs, and can by itself fail a check.", "The conductivity isn't settled, since at 600 K the calculated widths of its phonons are on average 14.8% of their frequencies, and we trust this perturbation theory only up to 8%. Without four-phonon scattering, whose calculated rates are unsure once they are so high, the mean width would be 6.6%. The fitted force constants give no imaginary phonon.", "Much of the heat would pass by tunnelling between modes, which this method overestimates in a crystal of weakly bound layers, chains or molecules. The solution itself came to 0.88 W/(m K), as a mean over directions. That and the figures below may be far off, and count as no values. In our tests, crystals that were too anharmonic mostly came out at 0.4 to 0.9 times their measured conductivities, but CuI at 4 times. The force constants were fitted to the forces in 142 randomly displaced supercells, with Born charges found by perturbation theory with PBEsol+U, on the crystal as relaxed in that, with a U of 3.32 eV on Co.", "By direction, the solution came to 0.89 W/(m K) along a, 0.99 along b and 0.76 along c, and its principal values are 0.74, 0.89 and 1.00. The lowest lies 9° from the normal to a and b. The lowest isn't settled, since much of it is tunnelling between modes, which this method overestimates across weakly bound layers or chains.", "The heat capacity is 2.97 MJ/(m³ K). In displacements as large as classical thermal motion's, the cubic forces are 26% of the harmonic ones. The strongest bonds set that figure, which says little of a loosely held atom. Over all the modes, most of which carry little heat, the phonons' widths are on average 14.8% of their frequencies, and would be 6.6% without four-phonon scattering. Four-phonon collisions make 36% of the scattering of those that carry the heat.", "Half of the heat is carried by phonons below 38 cm⁻¹, and nine tenths below 330, in a spectrum that reaches 737 and whose widest gap runs from 355 to 468. Half is carried by free paths of over 2.6 nm, in modes that hold 1.1% of the heat capacity. Half is carried by phonons that are faster than 1.6 km/s, and half by those that live longer than 1.6 ps. These medians follow whichever modes still carry the heat, so more scattering can raise them.", "By frequency, in steps of 100 cm⁻¹ from zero, the shares of the heat are 75, 7, 7, 2, 1 and 6%, with 3% above 600. By branch, counted from the lowest at each wavevector, the first 6 carry 22, 26, 21, 2, 2 and 2%, and the other 39 together 26%.", "These are the 8 modes with the largest shares of the heat on this mesh of 495 wavevectors, each with its number of equivalent wavevectors, its frequency, speed and lifetime, and their joint share: branch 3 at q = (1/11, 1/9, 0), ×2, 25 cm⁻¹, 3.1 km/s, 6.4 ps, 2.6%; branch 3 at q = (0, 1/9, 0), ×2, 26 cm⁻¹, 3.1 km/s, 6.4 ps, 2.6%; branch 2 at q = (1/11, 0, 0), ×2, 13 cm⁻¹, 2.1 km/s, 12 ps, 2.2%; branch 2 at q = (1/11, 1/9, 0), ×2, 15 cm⁻¹, 2.1 km/s, 11 ps, 2.1%; branch 2 at q = (0, 1/9, 0), ×2, 16 cm⁻¹, 2.0 km/s, 11 ps, 1.8%; branch 3 at q = (1/11, 0, 0), ×2, 20 cm⁻¹, 2.8 km/s, 5.5 ps, 1.7%; branch 1 at q = (1/11, 0, 0), ×2, 11 cm⁻¹, 1.9 km/s, 11 ps, 1.5%; branch 1 at q = (0, 1/9, 0), ×2, 15 cm⁻¹, 1.9 km/s, 9.4 ps, 1.4%. The modes nearest Γ also stand for the longer waves that the mesh misses, so their shares, and those of the lowest frequencies, depend on the mesh. The four-phonon rates are sampled at random, so the lifetime and share of a mode that is scattered mostly that way can be far off.", "It would be 33% higher without four-phonon scattering, the same with one isotope of each element, and the same by relaxation times, which treat every collision as resisting the flow. Tunnelling between modes gives 59% of it, or 0.52 W/(m K), which is left out of the shares of the heat above. Our own correction for the longest sound waves, which phono3py's mesh samples poorly, gives 5% of the conductivity. In grains of 100 nm, whose walls scatter every phonon, it is 0.86 W/(m K), or 98% as much. That includes 0.52 W/(m K) of tunnelling, which was calculated again with the walls' scattering added to the modes' widths. Of the heat in those grains, tunnelling aside, half is carried below 41 cm⁻¹ and nine tenths below 473, and the lowest three branches carry 67%. Tunnelling isn't calculated again for the mean values without four-phonon scattering and with one isotope of each element, but is held at 0.52 W/(m K).", "By the fitted force constants, the lowest optical mode at Γ is 65 cm⁻¹, with 57% of its kinetic energy on Ta and 43% on F (17% on F5 and 10% on F2); and the lowest mode of the waves that double the cell, at q = (0, 0, 1/2), is 27 cm⁻¹, with 54% of its kinetic energy on Ta, 35% on F and 11% on Co. Under 40 cm⁻¹ the fit can be off by tens of cm⁻¹, and can hide a weak instability. A mode can be low because its atoms are heavy, so these shares needn't show which atom is held most loosely.", "At 600 K its phonons are strongly damped. Heat then also shifts their frequencies, which is left out, and can change the value by a third or more.", "A separate calculation of its harmonic spectrum, by frozen waves, found no imaginary mode at its own wavevectors.", "The remaining notes are on the crystal's structure and ground state.", "The magnetic order is undecided, since the lowest states are too close to rank with confidence."]}, "run_times": {"this_property": ["Drawing of randomly displaced supercells: 3 s on 4 vCPUs (AMD EPYC).", "r²SCAN+U+rVV10 single point, 145 runs (spin-polarised): from 18 s (45 atoms, 6 k-points) to 3.9 min (75 atoms, 2×2×2 k-mesh) on 16 vCPUs (AMD EPYC), summing to 1.9 h.", "r²SCAN+U+rVV10 single point (75 atoms, 4 k-points, spin-polarised): 5.9 min on 16 vCPUs (AMD EPYC).", "PBEsol+U single point, 4 runs (15 atoms, spin-polarised): from 10 s to 14 s (both of those: 24 k-points, light settings) on 4 vCPUs, summing to 51 s.", "PBEsol+U search for the lowest filling of the orbitals, 2 runs (15 atoms, spin-polarised, light settings): 11 s (12 k-points) and 42 s (18 k-points) on 4 vCPUs.", "PBEsol+U relaxation, 3 runs (15 atoms, spin-polarised): from 11 s (48 k-points, 2 steps) to 30 s (60 k-points, 12 steps) on 16 vCPUs (AMD EPYC), summing to 62 s.", "PBEsol+U single point with band energies, 2 runs (15 atoms, 168 k-points, spin-polarised): 17 s (bands at 22 k-points) and 23 s (bands at 133 k-points) on 16 vCPUs (AMD EPYC).", "PBEsol+U DFPT permittivity and Born charges with their ground state (15 atoms, 48 k-points, further k-points of its own for the field's response, spin-polarised): 2.2 min on 16 vCPUs (AMD EPYC).", "phono3py and FourPhonon, phonon Boltzmann transport with three-phonon scattering and randomly sampled four-phonon processes, after a fit of force constants to given forces (15 atoms, 495 three-phonon q-points): 12 min on 16 vCPUs (AMD EPYC).", "Together these used 36 vCPU-hours."]}}